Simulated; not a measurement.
{"step": "SiBr2* → SiBr* + Br*", "face": "hexagonal MoSi₂(10-11)", "about": "Part of a network of reactions for the thermal atomic layer deposition of MoSi2 on itself. The slab was cut from the crystal at rev-vdW-DF2's lattice (a = 4.612, c = 6.600 Å), and is 6.8 Å thick, with its lowest 45% of atoms held and Si outermost. In rev-vdW-DF2 it had the lowest surface energy, by only 0.7%, of 24 endings of 6 low-index faces that aren't polar, each in its smallest cell, at chemical potentials midway between those of the film's equilibria with its two neighbouring solids. In rev-vdW-DF2's tests of this slab with Cl, CO and an adatom, a finer k-mesh than the energies' moved an energy of adsorption by up to 0.02 eV (1.5%), a wider cell (where the site was the same) by 0.02 eV (1.3%), and more held layers by 0.03 eV (2.0%), where the percentages are of those energies' mean size. The solid MoSi2 of a cycle's reactions is the usual form, against which this one's static energy is +0.028 eV an atom in rev-vdW-DF2. The film is taken to be this form of the crystal, though it may grow in another, or be amorphous.", "method": "Plane-wave PAW DFT in our DFT code. rev-vdW-DF2 made the structures and vibrations, from starts that learned potentials proposed, and r²SCAN+rVV10, optB88-vdW and RPBE are single points on those structures. optB88-vdW is close kin to rev-vdW-DF2, so their agreement shows little, and RPBE has no dispersion, so it binds large fragments too weakly. A star marks what is adsorbed. Each fragment is alone in its cell on a clean face, where a film that grows is crowded and rough. Energies are electronic, with no zero-point energy unless they say so. The slab is Mo18Si42, with its lowest 27 atoms held, in a cell of 1.07 nm² by 22.5 Å, with a dipole correction. Its k-mesh is 2×2 shifted for structures and 3×3 for energies, which are extrapolated from a Gaussian smearing of 0.2 eV. Each energy had a search for lower electronic states. rev-vdW-DF2's also tested for a magnet, and the other methods have spin only where it found one. Wavenumbers are with the slab held still, so by the reduced mass the stretch of a bond to one of its atoms is too low, by up to about half where that atom is much the lighter. Reactants and products are each at their lowest found, and apart, from runs that aren't among those timed here. Free molecules and solids were relaxed in rev-vdW-DF2 too, in cells and meshes of their own, and each method has one cutoff for them and the slab. Atoms count as bonded within 1.22 times the sum of their covalent radii plus 0.1 Å, and hollows of different stacking aren't told apart.", "search": "The learned potential PET-MAD began 18 scans and 40 guesses with the bonds half made, and refined the lowest, which it also tried at 24 other places. Another learned potential climbed from 32 copies of the lowest tops. DFT tried 3 of the lowest paths, and a lower one may exist. Moves between sites and conformers are taken to be faster than the step. One calculator jumped between all these structures, which is the likely cause of any warning on its trajectory's energy.", "known_errors": ["Against 15 barriers of small molecules on Ru, Rh, Ir and NiAl, derived from measurements (three are those of functionals that match molecular beams, one of them RPBE), the mean absolute error was 0.41 eV (46% of the mean size) in rev-vdW-DF2, 0.50 (55%) in r²SCAN+rVV10, 0.35 (39%) in optB88-vdW and 0.16 (18%) in RPBE. On average rev-vdW-DF2 put the 7 from the gas 0.56 eV (77%) too low, the 5 splittings on the surface 0.29 eV (31%) too low and the 3 recombinations 0.28 eV (22%) too high. In rev-vdW-DF2, 29 differences between them of over 0.2 eV (0.87 on average) were 58% off, and 86% had the right sign. So rev-vdW-DF2 missed our pass mark (0.2 eV and 25%, with differences under 50% off and 85% right in sign). RPBE met it. Trends between faces are barely tested. No measured case had a halogen, a precursor or a large ligand, or was on Mo or a silicide.", "A random 162 steps were searched again on PET-MAD alone, about three times as hard and from another seed. In rev-vdW-DF2 its top was over 0.1 eV lower (about 14% of a typical barrier) in 24, and that much higher in 11. Only 10 of the lower ones were converged saddles that lead to the products, and those were at most 0.5 eV lower.", "As a test of the program alone, VASP made r²SCAN+rVV10 single points on the same structures for 1099 steps of smaller fragments without spin. Its barriers differed from our DFT code's by a mean 0.004 eV (0.6% of their mean size), and by at most 0.03."], "outcome": "The top is a saddle that was converged on DFT's forces, with a negative curvature along its mode. DFT relaxations from its two sides gave the structures before and after it. Those could stop at 0.05 eV/Å, so either may be a shelf and no true minimum.", "top_above_the_reactants_eV": {"rev-vdW-DF2": 0.12, "r²SCAN+rVV10": 0.21, "optB88-vdW": 0.25, "RPBE": 0.17, "range": "0.13 eV, 69% of their mean size (0.13 eV without RPBE)"}, "top_above_the_free_molecule_eV": {"rev-vdW-DF2": -2.33, "r²SCAN+rVV10": -2.58, "optB88-vdW": -2.18, "RPBE": -1.4, "range": "1.18 eV, 56% of their mean size (0.40 eV without RPBE)", "signs": "agree"}, "reaction_energy_eV": {"rev-vdW-DF2": -0.57, "r²SCAN+rVV10": -0.69, "optB88-vdW": -0.46, "RPBE": -0.5, "range": "0.23 eV, 41% of their mean size (0.23 eV without RPBE)", "signs": "agree"}, "rates": {"about": "By transition-state theory, at kT/h over the highest in free energy of the top and the two sides, with no tunnelling, diffusion or count of equivalent paths. Where two fragments meet, a constant is per site, and is to be multiplied by both coverages. The adsorbate's atoms vibrate harmonically on a rigid slab, with imaginary modes and those under 50 cm⁻¹ raised to that, which understates the entropy of what is loosely bound.", "°C": [200, 300, 400], "forward": {"rev-vdW-DF2_zero_point_change_to_the_top_eV": -0.01, "rev-vdW-DF2_prefactor_over_the_top_at_300_°C_per_s": "1.5e+12", "log10_rate_constant_per_s": {"rev-vdW-DF2": [11.0, 11.2, 11.4], "r²SCAN+rVV10": [10.1, 10.5, 10.7], "optB88-vdW": [9.6, 10.1, 10.4], "RPBE": [10.4, 10.7, 11.0], "range": [1.4, 1.1, 1.0], "range_without_RPBE": [1.4, 1.1, 1.0]}}, "backward": {"rev-vdW-DF2_zero_point_change_to_the_top_eV": -0.01, "rev-vdW-DF2_prefactor_over_the_top_at_300_°C_per_s": "2.1e+12", "log10_rate_constant_per_s": {"rev-vdW-DF2": [5.0, 6.3, 7.2], "r²SCAN+rVV10": [2.8, 4.5, 5.6], "optB88-vdW": [4.8, 6.1, 7.0], "RPBE": [5.2, 6.5, 7.4], "range": [2.4, 2.0, 1.8], "range_without_RPBE": [2.2, 1.8, 1.6]}}, "from_the_gas": {"about": "Of an ideal gas that is trapped at every collision, and then either leaves or takes this step, on 15 sites a nm².", "collisions_per_site_and_s_at_10_Pa": [5900.0, 5400.0, 4900.0], "log10_chance_per_collision": {"rev-vdW-DF2": [0.0, 0.0, 0.0], "r²SCAN+rVV10": [0.0, 0.0, 0.0], "optB88-vdW": [0.0, 0.0, 0.0], "RPBE": [0.0, 0.0, 0.0], "range": [0.0, 0.0, 0.0], "range_without_RPBE": [0.0, 0.0, 0.0]}}}, "in_rev-vdW-DF2": {"apart": {"SiBr2*": "Si to 1 Mo and 1 Si", "Br*": "Br to 1 Mo and 1 Si", "SiBr*": "Si to 2 Mo and 3 Si"}, "along_the_path": {"before": {"eV_against_the_top_on_the_structures_mesh": -0.04, "parting_Br1–Si2_Å": 2.29, "bonded": "Si to 2 Mo and 3 Si; Br to 1 Si"}, "top": {"eV_against_the_top_on_the_structures_mesh": 0.0, "parting_Br1–Si2_Å": 2.45, "bonded": "Br to 1 Si; Si to 2 Mo and 3 Si"}, "after": {"eV_against_the_top_on_the_structures_mesh": -0.29, "parting_Br1–Si2_Å": 3.73, "bonded": "Br to 1 Si; Si to 2 Mo and 3 Si"}}, "at_the_top": {"bonds_to_the_slab_Å": {"Br1–Si(s)": [2.71], "Si2–Mo(s)": [2.55, 2.57], "Si2–Si(s)": [2.67, 2.82, 2.9]}, "own_bonds_Å": {"Br1–Si2": 2.45, "Si2–Br3": 2.34}, "bader_charge_e": -0.36, "bader_charges_e": {"Br1": -0.52, "Si2": 0.73, "Br3": -0.57}, "work_function_eV": {"clean": 5.07, "with_it": 5.12}, "d_band_centre_of_the_bonded_atoms_when_clean_eV": -0.19, "largest_move_of_a_slab_atom_Å": 0.2, "wavenumbers_cm-1": "13i 48 62 91 102 135 221 270 368", "structure_Å": "Br1 0.00 0.00 2.09; Si2 -1.63 -1.04 0.59; Br3 -2.46 -2.43 2.29; Si(s) 0.39 0.25 -0.58; Mo(s) -0.69 -2.05 -1.55; Mo(s) -2.10 0.77 -1.17; Si(s) -2.82 -3.38 -0.63; Si(s) -4.35 -0.59 0.00"}}, "notes": ["No barrier was sought between the gas and its adsorbed state."], "notes_on_the_results": {"doubts": ["Br* moves an atom of the slab by 0.8 Å, so it doesn't simply lie on the face as that was cut."]}, "run_times": ["a search for a fragment's poses with the learned potential PET-MAD (63 atoms): 424 s on 16 vCPUs (Intel Xeon).", "a search for a step's saddles with the learned potential PET-MAD (63 atoms): 1,022 s on 16 vCPUs (AMD EPYC).", "rev-vdW-DF2 search for a saddle and its ends in our DFT code, with the learned potential PET-MAD choosing the steps (63 atoms): 1,562 s on 16 vCPUs (Intel Xeon).", "rev-vdW-DF2 relaxation of a slab in our DFT code (60 atoms): 35 s on 16 vCPUs (Intel Xeon).", "rev-vdW-DF2 single point on a slab in our DFT code, with a search for lower electronic states, 3 runs (60 to 63 atoms): 17 to 202 s each on 16 vCPUs (AMD EPYC).", "r²SCAN+rVV10 single point on a slab in our DFT code, with a search for lower electronic states, 2 runs (60 to 63 atoms): 61 to 112 s each on 16 vCPUs (AMD EPYC, Intel Xeon).", "optB88-vdW single point on a slab in our DFT code, with a search for lower electronic states, 2 runs (60 to 63 atoms): 55 to 101 s each on 16 vCPUs (Intel Xeon).", "RPBE single point on a slab in our DFT code, with a search for lower electronic states, 2 runs (60 to 63 atoms): 21 to 34 s each on 16 vCPUs (AMD EPYC, Intel Xeon).", "searches for saddles and their ends with a learned potential, and not DFT (63 atoms): 19 s on one shared H100.", "rev-vdW-DF2 force constants of an adsorbate by finite differences in our DFT code (63 atoms): 107 s on 16 vCPUs (AMD EPYC)."]}